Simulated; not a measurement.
{"formula": "Ca2Al2SiO7", "space_group": "P2_1", "property": "elastic stiffness", "method": {"name": "r²SCAN, from the stresses under strains of about 1% with the atoms relaxed, at 0 K", "program": "dft", "known_error": "In our tests of r²SCAN on semiconductors and insulators without moments, the bulk modulus was typically 6% from the measured one (167 crystals), and the shear modulus 4%, mostly too high (57)."}, "notes": ["The constants are the independent ones, in Voigt's notation, with x along a and y in the plane of a and b.", "The first three moduli are a polycrystal's, as Hill's means of Reuss's and Voigt's bounds, and they give the sound speeds and the Debye temperature. The hydrostatic bulk modulus is a single crystal's, in the limit of zero pressure. The minimum conductivity is Cahill's estimate of what vibrations alone would carry in the same solid fully disordered, at high temperature, and isn't the crystal's.", "An elastically stable crystal can still have unstable vibrations.", "The remaining notes are on the crystal's structure and ground state.", "The gap in r²SCAN is typically 20 to 30% too narrow, by our tests."], "caution": "The crystal's structure or ground state is in some doubt; see the notes after the results.", "structure": {"cell": {"a": 5.044, "b": 7.674, "c": 7.698, "beta": 90.76}, "sites": [["Ca", "2a", 0.0042, 0, 0.3974], ["Ca", "2a", 0.0213, 0.32, 0.0721], ["Al", "2a", 0.4626, 0.5251, 0.8938], ["Al", "2a", 0.4982, 0.6662, 0.256], ["Si", "2a", 0.4472, 0.8114, 0.6068], ["O", "2a", 0.1978, 0.0247, 0.1119], ["O", "2a", 0.236, 0.3097, 0.3968], ["O", "2a", 0.2996, 0.7491, 0.425], ["O", "2a", 0.3023, 0.3338, 0.8216], ["O", "2a", 0.3077, 0.5741, 0.0902], ["O", "2a", 0.3105, 0.0008, 0.6441], ["O", "2a", 0.3204, 0.6832, 0.7535]], "relaxed_in": "r²SCAN", "starting_structure": "a calculated one from the Alexandria database"}, "values": {"bulk_modulus_GPa": 109, "shear_modulus_GPa": 54.7, "young_modulus_GPa": 141, "poisson_ratio": 0.28, "elastically_stable": true, "elastic_constants_GPa": {"C11": 176, "C12": 57.2, "C13": 57.0, "C22": 208, "C23": 84.9, "C33": 204, "C44": 79.2, "C55": 43.2, "C66": 34.8, "C15": -0.3, "C25": 1.5, "C35": -3.6, "C46": -3.2}, "density_g_per_cm3": 3.06, "hydrostatic_bulk_modulus_GPa": 108, "bulk_modulus_bounds_GPa": [108, 110], "shear_modulus_bounds_GPa": [52.1, 57.4], "universal_anisotropy_index": 0.52, "bulk_over_shear_modulus": 1.99, "young_moduli_along_x_y_z_GPa": [153, 165, 162], "linear_compressibilities_along_x_y_z_per_TPa": [3.96, 2.62, 2.7], "longitudinal_sound_speed_km_per_s": 7.71, "transverse_sound_speed_km_per_s": 4.23, "mean_sound_speed_km_per_s": 4.72, "debye_temperature_K": 607, "minimum_lattice_thermal_conductivity_W_per_m_K": 1.7}, "measured": ["Measured on Ca2Al2SiO7 (alloy, P-421m): bulk modulus 106.1 GPa (synchrotron X-ray diffraction).", "Measured on Ca2Al2SiO7 (gehlenite, P-421m): density 3.05 g/cm³.", "Measured on Ca2Al2SiO7 (gehlenite, P-421m): density 3.04 g/cm³ (specific gravity).", "Measured on Ca2Al2SiO7 (gehlenite, P-421m): density 3.006 g/cm³ (X-ray)."], "ground_state": {"method": "r²SCAN", "program": "dft", "energy_above_hull_meV_per_atom": 0, "magnetic_order": "none"}, "notes_on_the_results": {"notes": ["The remaining notes are on the crystal's structure and ground state.", "Learned potentials relaxed some other structures of this formula and put them higher, and DFT didn't calculate them, so one may still be lower."]}, "run_times": {"this_property": ["r²SCAN relaxation in a fixed cell for the elastic constants, 9 runs (24 atoms, 72 k-points): from 16 s (1 step) to 49 s (6 steps) on 16 vCPUs (AMD EPYC), summing to 5.2 min."]}}